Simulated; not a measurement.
{"material": "Fm-3m LuS(100) on Pm-3m NbRh₃(100)", "family": "joints between two conductors", "design": {"substrate": "NbRh3", "film": "LuS", "fit": 1}, "method": "One abrupt interface between two stoichiometric slabs in vacuum, at 0 K, with the film strained to the substrate. Indices are on the axes of each space group's standard setting. Each crystal was relaxed beforehand in r²SCAN+rVV10 in VASP. The learned potential PET-MAD ranked its faces and endings, and with D3 chose the arrangement, and but for magnetic metals and some other magnets set the film's thinning and inner displacements and each slab's far face, which DFT holds as they are. r²SCAN+rVV10 in our DFT code (PAW, 480 eV, dipole correction) relaxed up to 6 Å on each side of the interface, and the same atoms of each slab alone, for up to three pairs of endings. The values are those of the pair with the highest work of separation less the cost of its two cuts, which is the potential's less what the bare slabs gain in DFT.", "check_against_measurements": {"summary": "The works were compared with published values for 30 pairs. The 6 pairs of solid elements, whose values rest on estimated surface energies, were 0.27 J/m² off (root mean square), but the 24 of a metal on a carbide, nitride or boride, mostly measured as liquid drops and then raised by 28% (the median by which the solid metals' calculated surface energies exceed their liquids' measured surface tensions), were 1.3 J/m² too high on average, and their differences hardly beat predicting none (1.15 against 1.26 J/m²). The work functions of 41 faces, nearly all of elements, were 0.31 eV off, and 0.11 eV too low on average. Works between other compounds, and the distance, are unchecked. About a fifth of the library was added after this comparison: most of its magnets, ordered alloys and semimetals, every crystal of over 24 atoms, and those with Pr, Nd or a noble gas.", "properties": {"work of separation": {"bar": "missed, with an error in a change of 1.18 J/m², against a bar of 0.45 and 1.44 for predicting no change", "least_change_taken_as_resolved": "1.45 J/m²"}, "contact potential": {"bar": "missed, with an error in a change of 0.41 eV, against a bar of 0.30 and 0.82 for predicting no change", "least_change_taken_as_resolved": "0.45 eV"}}}, "known_limit": "Where our DFT code holds a lanthanide's 4f shell in the core, it uses pslibrary's PAW files with an added f projector. That projector was set by agreement with VASP, so a repeat in VASP isn't wholly independent.", "warnings": ["The 4f electrons of Lu are held in the core, as for a trivalent atom, by pslibrary's PAW files with an added f projector that was set by agreement with VASP.", "Nothing tests how far the two crystals would react in time, or whether this interface could be grown. Other faces, endings or oxygen contents can give very different values."], "substrate": {"formula": "NbRh3", "space_group": "Pm-3m", "lattice_lengths_A": [3.86, 3.86, 3.86], "face": "(100)", "cells_in_the_ending": 1, "outer_planes_before_relaxing": "NbRh, Rh₂ at 1.9 Å", "on_the_relaxed_bare_face": "each element's outermost atom lies at a depth of 0.0 Å for Rh and 0.2 Å for Nb", "bare_work_function_eV": 4.93}, "film": {"formula": "LuS", "space_group": "Fm-3m", "lattice_lengths_A": [5.339, 5.339, 5.339], "face": "(100)", "cells_in_the_ending": 1, "outer_planes_before_relaxing": "LuS, LuS at 2.7 Å", "on_the_relaxed_bare_face": "each element's outermost atom lies at a depth of 0.0 Å for S and 0.3 Å for Lu", "note": "The lattice lengths are the unstrained crystal's, and the bare levels the strained film's.", "bare_work_function_eV": 2.37}, "fit": "1 cell of LuS(100) on 1 of NbRh₃(100), with [01-1] along [010], in 14.9 Å² and 22 atoms; the film is strained by +2.2% and +2.2% in the plane and −0.3% along its normal", "values": {"work_of_separation_J_per_m2": 3.34, "shortest_distance_across_A": 2.54, "contact_potential_eV": -2.56}, "standard_errors": {}, "definitions": {"work_of_separation_J_per_m2": "The energy to part the interface into two relaxed slabs, with the film still strained.", "shortest_distance_across_A": "The shortest distance between an atom of the substrate and one of the film.", "contact_potential_eV": "The film's work function less the substrate's, on the bare faces that join."}, "search": ["the learned potential PET-MAD, with D3's dispersion, relaxed 32 placings of 2 pairs of endings, and has a work of separation of 3.37 J/m² for this one", "NbRh₃ ends, before relaxing and in one cell of its face, in NbRh, Rh₂ at 1.9 Å", "LuS ends, before relaxing and in one cell of its face, in LuS, LuS at 2.7 Å"], "other_endings": ["in the same DFT with NbRh₃ ending in Rh₂, NbRh at 1.9 Å, which ranks 0.17 J/m² behind: contact potential −2.26 eV and work of separation 3.19 J/m², with a bare work function of 4.63 eV for NbRh₃ and Lu–Rh nearest across (its joined cell's furthest atom, of Lu, moved 0.13 Å)"], "bonding": "shortest distance across 2.54 Å (Lu–Rh, the film's atom first); contacts within 1.17 times their covalent radii and 0.7 Å of both atoms' shortest: Lu–Rh 6.7 per nm² at 2.54 Å, S–Nb 6.7 per nm² at 2.67 Å", "structure": {"cell_A": [[3.86, 0.0, 0.0], [0.0, 3.86, 0.0], [0.0, 0.0, 36.0]], "symbols": "Rh Rh Nb Rh Rh Rh Nb Rh Rh Rh Nb Rh Lu S Lu S Lu S Lu S Lu S", "substrate_atoms": 12, "positions_from_the_learned_potential_A": [[0.0, 1.93, 6.51], [1.93, 3.86, 6.51], [0.0, 3.86, 8.27], [1.93, 1.93, 8.31], [0.0, 1.93, 10.25], [1.93, 3.86, 10.25], [3.86, 3.86, 12.13], [1.93, 1.93, 12.15], [3.86, 1.93, 14.09], [1.93, 0.0, 14.09], [0.0, 3.86, 16.05], [1.93, 1.93, 15.89], [1.93, 1.94, 29.19], [0.0, 0.01, 29.49], [3.86, 0.01, 26.7], [1.93, 1.94, 26.64], [1.93, 1.94, 24.01], [3.86, 0.01, 24.01], [3.86, 0.01, 21.38], [1.93, 1.94, 21.31], [1.93, 1.93, 18.48], [3.86, 0.0, 18.72]], "relaxed_positions_A": [[0.0, 1.93, 6.51], [1.93, 3.86, 6.51], [0.0, 3.86, 8.27], [1.93, 1.93, 8.31], [0.0, 1.93, 10.25], [1.93, 3.86, 10.25], [3.86, 3.86, 12.16], [1.93, 1.93, 12.16], [3.86, 1.93, 14.1], [1.93, -0.0, 14.1], [-0.0, 3.86, 16.08], [1.93, 1.93, 15.91], [1.93, 1.93, 29.16], [0.0, 0.0, 29.45], [3.86, 0.0, 26.67], [1.93, 1.93, 26.61], [1.93, 1.93, 23.98], [3.86, 0.0, 23.98], [3.86, 0.0, 21.36], [1.93, 1.93, 21.27], [1.93, 1.93, 18.45], [3.86, 0.0, 18.74]], "largest_force_eV_per_A": 0.037}, "run_times": ["structure search with the learned potential PET-MAD and D3 (22 atoms): 98 s on 16 vCPUs (Intel Xeon).", "r²SCAN+rVV10 relaxation of a slab in our DFT code, 3 runs (10 to 22 atoms): 20 to 108 s each on 16 vCPUs (AMD EPYC).", "r²SCAN+rVV10 single point of a slab in our DFT code, 3 runs (10 to 22 atoms): 13 to 72 s each on 16 vCPUs (AMD EPYC).", "r²SCAN+rVV10 relaxation of a slab in our DFT code, 2 runs (12 atoms): 19 to 36 s each on 16 vCPUs (AMD EPYC, Intel Xeon).", "r²SCAN+rVV10 single point of a slab in our DFT code, 2 runs (12 atoms): 16 to 17 s each on 16 vCPUs (AMD EPYC, Intel Xeon)."]}